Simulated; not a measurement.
{"formula": "MgInF5", "space_group": "C2/c", "property": "lattice thermal conductivity", "of": {"temperature_K": 300}, "method": {"name": "the phonons' Boltzmann equation with three-phonon, four-phonon and isotope scattering, and wave-like tunnelling between branches, on forces from r²SCAN", "program": "The DFT code, phono3py 4.13 and FourPhonon 1.3, with our own scripts for the force constants", "known_error": "In our test of r²SCAN near 300 K on 7 crystals with such strongly damped phonons, it was typically a factor of 1.4 from the measured value, and mostly too low."}, "notes": ["The crystal is taken as perfectly ordered, and any mixing of its elements on one kind of site, as in a solid solution, would usually lower the conductivity, and greatly if their masses differ widely.", "The conductivity is a mean over directions, for the perfect lattice as it is at 0 K, whether or not that survives to this temperature.", "The force constants were fitted to the forces in 100 randomly displaced supercells, with Born charges found by perturbation theory with r²SCAN.", "The strongest bonds set the cubic forces' share, which says little of a loosely held atom.", "The carriers' medians are weighted by the heat that each mode carries, and that of the free path needn't be the product of the other two. These medians follow whichever modes still carry the heat, so more scattering can raise them.", "Branches are counted from the lowest at each wavevector.", "The phonons' mesh has 490 wavevectors, and a listed mode's share of the heat is that of all its equivalent wavevectors together. The modes nearest Γ also stand for the longer waves that the mesh misses, so their shares, and those of the lowest frequencies, depend on the mesh. The four-phonon rates are sampled at random, so the lifetime and share of a mode that is scattered mostly that way can be far off.", "Tunnelling between branches is in the conductivity, and is left out of the shares of the heat and of the medians.", "An element's sites are numbered in the order in which the structure lists them.", "Wavevectors q are in the reciprocal axes of the conventional cell.", "The remaining notes are on the crystal's structure and ground state.", "The gap of a halide in r²SCAN is typically 25 to 35% too narrow, by our tests."], "caution": "Some of these results are doubtful; see the notes after them.", "structure": {"cell": {"a": 8.659, "b": 6.379, "c": 7.274, "beta": 114.39}, "sites": [["Mg", "4a", 0, 0, 0], ["In", "4e", 0, 0.4472, 0.25], ["F", "4e", 0, 0.1085, 0.25], ["F", "8f", 0.0168, 0.3102, 0.9618], ["F", "8f", 0.2452, 0.0404, 0.6316]], "relaxed_in": "r²SCAN", "starting_structure": "a calculated one from the Alexandria database"}, "values": {"conductivity_W_per_m_K": 3.1, "conductivity_by_axis_W_per_m_K": {"a": 3.9, "b": 2.3, "c": 2.6}, "principal_conductivities_W_per_m_K": [2.3, 2.6, 4.3], "isotopically_pure_conductivity_W_per_m_K": 3.1, "conductivity_in_100_nm_grains_W_per_m_K": 2.6, "conductivity_by_axis_within_one_100_nm_grain_W_per_m_K": {"a": 3.3, "b": 2.0, "c": 2.3}, "frequency_below_which_heat_is_carried_in_100_nm_grains_cm-1": {"50%": 77, "90%": 297}, "percent_of_heat_by_the_lowest_three_branches_in_100_nm_grains": 55, "lattice_thermal_diffusivity_mm2_per_s": 1.2, "isochoric_heat_capacity_MJ_per_m3_K": 2.64, "heat_carriers": {"median_free_path_nm": 8.2, "median_speed_km_per_s": 2.8, "median_lifetime_ps": 2.6, "percent_of_heat_capacity_that_carries_half_the_heat": 1.3}, "frequency_below_which_heat_is_carried_cm-1": {"50%": 64, "90%": 250}, "percent_of_heat_by_frequency_cm-1": {"0 to 50": 40, "50 to 100": 30, "100 to 150": 12, "150 to 200": 3, "200 to 250": 4, "250 to 300": 2, "300 to 350": 1, "350 to 400": 2, "over 400": 5}, "percent_of_heat_by_branch": {"1": 25, "2": 27, "3": 10, "4": 5, "5": 5, "6": 2, "7 to 42": 25}, "modes_that_carry_the_most_heat": [{"branch": 2, "at": "q = (0, 0, 1/7)", "equivalent_wavevectors": 2, "frequency_cm-1": 28, "speed_km_per_s": 6.3, "lifetime_ps": 17, "percent_of_heat": 4.3}, {"branch": 2, "at": "q = (0, 1/7, 1/7)", "equivalent_wavevectors": 4, "frequency_cm-1": 33, "speed_km_per_s": 4.8, "lifetime_ps": 12, "percent_of_heat": 3.1}, {"branch": 2, "at": "q = (1/5, 1/7, −1/7)", "equivalent_wavevectors": 4, "frequency_cm-1": 46, "speed_km_per_s": 5.7, "lifetime_ps": 6.5, "percent_of_heat": 2.5}, {"branch": 3, "at": "q = (0, 1/7, 0)", "equivalent_wavevectors": 2, "frequency_cm-1": 46, "speed_km_per_s": 5.9, "lifetime_ps": 8.1, "percent_of_heat": 2.0}, {"branch": 2, "at": "q = (1/5, 1/7, 0)", "equivalent_wavevectors": 4, "frequency_cm-1": 48, "speed_km_per_s": 4.9, "lifetime_ps": 6.5, "percent_of_heat": 1.9}, {"branch": 1, "at": "q = (1/5, 0, 0)", "equivalent_wavevectors": 2, "frequency_cm-1": 19, "speed_km_per_s": 2.1, "lifetime_ps": 54, "percent_of_heat": 1.8}, {"branch": 1, "at": "q = (0, 1/7, 0)", "equivalent_wavevectors": 2, "frequency_cm-1": 17, "speed_km_per_s": 2.3, "lifetime_ps": 42, "percent_of_heat": 1.6}, {"branch": 3, "at": "q = (0, 0, 1/7)", "equivalent_wavevectors": 2, "frequency_cm-1": 42, "speed_km_per_s": 5.8, "lifetime_ps": 7.6, "percent_of_heat": 1.6}], "heat_capacity_weighted_anharmonic_linewidth_percent_of_frequency": 4.7, "cubic_forces_at_classical_thermal_displacements_percent_of_harmonic": 20, "four_phonon_percent_of_heat_carrying_phonons_scattering": 21, "tunnelling_percent_of_conductivity": 20}, "ground_state": {"method": "r²SCAN", "program": "dft", "energy_above_hull_meV_per_atom": 21, "magnetic_order": "none"}, "notes_on_the_results": {"notes": ["The direction of the lowest principal value lies along b.", "The conductivity would be 27% higher without four-phonon scattering, and 1% lower in the relaxation-time approximation.", "Our own correction for the longest sound waves, which phono3py's mesh samples poorly, gives 10% of the conductivity.", "The grains' walls are taken to scatter every phonon. The conductivity in grains includes 0.60 W/(m K) of tunnelling, which was calculated again with the walls' scattering added to the modes' widths. The values by axis within one grain include tunnelling.", "Tunnelling isn't calculated again for the mean values without four-phonon scattering and with one isotope of each element, but is held at 0.60 W/(m K).", "By the fitted force constants, the lowest optical mode at Γ is 51 cm⁻¹, with 99% of its kinetic energy on F (55% on F3 and 42% on F2); and the lowest mode of the waves that double the cell, at q = (1/2, 1/2, 0), is 42 cm⁻¹, with 99% of its kinetic energy on F (57% on F3 and 21% on F2). A mode can be low because its atoms are heavy, so these shares needn't show which atom is held most loosely.", "At 300 K its phonons are strongly damped. Heat then also shifts their frequencies, which is left out, and can change the value by a third or more.", "A separate calculation of its harmonic spectrum, by frozen waves, found no imaginary mode at its own wavevectors."]}, "run_times": {"this_property": ["Drawing of randomly displaced supercells: 2 s on 4 vCPUs (AMD EPYC).", "r²SCAN single point, 34 runs: from 10 s (42 atoms, 4 k-points) to 23 s (42 atoms, 12 k-points) on 4 vCPUs (AMD EPYC), summing to 9.2 min.", "r²SCAN single point, 70 runs: from 5 s to 25 s (both of those: 70 atoms, 4 k-points) on 16 vCPUs, summing to 11 min.", "r²SCAN DFPT permittivity and Born charges with their ground state (14 atoms, 60 k-points, further k-points of its own for the field's response): 13 s on 16 vCPUs (AMD EPYC).", "phono3py and FourPhonon, phonon Boltzmann transport with three-phonon scattering and randomly sampled four-phonon processes, after a fit of force constants to given forces (14 atoms, 490 three-phonon q-points): 5.2 min on 16 vCPUs (Intel Xeon).", "Together these used 5.0 vCPU-hours."]}}